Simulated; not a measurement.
{"formula": "HgMo6S8", "space_group": "R-3", "property": "band gap", "method": {"name": "HSE06, without phonons or spin–orbit coupling", "program": "dft", "known_error": "In our tests HSE06 closed several narrow gaps, of up to 0.3 eV, and an optical one of 0.75 eV. A zero can also be false where the real crystal has a lower symmetry."}, "notes": ["The calculation keeps the crystal's symmetry, so it could miss a gap that needs orbitals or charges to order, or atoms to pair."], "values": {"band_gap_eV": 0.0, "band_gap_with_spin_orbit_eV": null}, "structure": {"cell": {"a": 9.528, "c": 10.709}, "sites": [["Hg", "3a", 0, 0, 0], ["Mo", "18f", 0.013, 0.171, 0.395], ["S", "6c", 0, 0, 0.2246], ["S", "18f", 0.0228, 0.3856, 0.2551]], "relaxed_in": "r²SCAN", "starting_structure": "a calculated one from the Materials Cloud three-dimensional crystals database, as copied in the data set Massive Atomic Diversity"}, "ground_state": {"method": "r²SCAN", "program": "dft", "energy_above_hull_meV_per_atom": 37, "band_gap_eV": 0.0, "band_gap_with_spin_orbit_eV": 0.0, "magnetic_order": "none"}, "notes_on_the_results": {"notes": ["HSE06 with spin–orbit coupling wasn't run, since so plain a metal would have no gap with it either."]}, "run_times": {"this_property": ["HSE06 single point with band energies (15 atoms, 54 k-points, bands at 5 k-points): 2.6 min on 16 vCPUs (AMD EPYC).", "HSE06 single point (15 atoms, 54 k-points): 47 s on 16 vCPUs (AMD EPYC).", "Together these used 55 vCPU-minutes."]}}